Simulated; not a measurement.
{"series": "The ions of CoCl₂₋ₙ(OH)ₙ, in the gas", "what_changes": "the number of Cl ligands that OH replaces, n", "about": "These values are gathered from the members' own records, and the series may have further members that aren't given here. A pair of members is compared in the methods that have both. The methods disagree on it if two put it in opposite orders, each by more than any stated margin, and it's otherwise too close to tell if one is within that margin. Signs are counted likewise. A percentage is null where the mean size is within the margin. Agreement between methods doesn't show that they're right.", "quantities": [{"quantity": "the vertical ionisation energy, in eV", "methods_and_checks": ["Single points in PySCF, in a triple-zeta basis with diffuse functions (quadruple zeta for CCSD(T)), on ωB97X-D3(BJ) structures, with a shared spin–orbit shift and, unless the value is vertical, zero-point energy. A member may never have been made. The check that follows covers only the members that are marked as within it. On 24 measured vertical ionisation energies of transition metals' compounds (d⁰ and d¹⁰ halides and oxides, metallocenes and two carbonyls), ωB97M-V is off by a mean of 0.22 eV (2.3%), which passes the limit of 5% that was set beforehand, as do its trends."], "members": [{"member": "CoCl2", "ωB97M-V": 10.92, "PBE0-D3(BJ)": 10.46, "r²SCAN-D4": 10.01, "B2GP-PLYP-D3(BJ)": 10.7, "CCSD(T)": 10.7}, {"member": "CoCl(OH)", "ωB97M-V": 10.35, "PBE0-D3(BJ)": 9.96, "r²SCAN-D4": 9.58, "B2GP-PLYP-D3(BJ)": 10.66, "CCSD(T)": 10.27}, {"member": "Co(OH)2", "ωB97M-V": 9.87, "PBE0-D3(BJ)": 9.52, "r²SCAN-D4": 9.2, "B2GP-PLYP-D3(BJ)": 9.76, "CCSD(T)": 9.82}], "agreement": {"margin": 0.05, "all methods": {"on_each_member's_sign": {"agree": 3, "disagree": 0}, "on_each_pair's_order": {"agree": 2, "disagree": 0, "too_close_to_tell": 1}}, "PBE0-D3(BJ) against ωB97M-V": {"on_each_member's_sign": {"agree": 3, "disagree": 0}, "on_each_pair's_order": {"agree": 3, "disagree": 0}, "mean_difference": -0.4, "mean_absolute_difference_as_percent_of_the_mean_size": 3.9, "mean_absolute_difference_in_changes_between_members_as_percent_of_their_mean_size": 10.5}, "r²SCAN-D4 against ωB97M-V": {"on_each_member's_sign": {"agree": 3, "disagree": 0}, "on_each_pair's_order": {"agree": 3, "disagree": 0}, "mean_difference": -0.783, "mean_absolute_difference_as_percent_of_the_mean_size": 7.5, "mean_absolute_difference_in_changes_between_members_as_percent_of_their_mean_size": 22.9}, "B2GP-PLYP-D3(BJ) against ωB97M-V": {"on_each_member's_sign": {"agree": 3, "disagree": 0}, "on_each_pair's_order": {"agree": 2, "disagree": 0, "too_close_to_tell": 1}, "mean_difference": -0.00667, "mean_absolute_difference_as_percent_of_the_mean_size": 2.1, "mean_absolute_difference_in_changes_between_members_as_percent_of_their_mean_size": 50.5}, "CCSD(T) against ωB97M-V": {"on_each_member's_sign": {"agree": 3, "disagree": 0}, "on_each_pair's_order": {"agree": 3, "disagree": 0}, "mean_difference": -0.117, "mean_absolute_difference_as_percent_of_the_mean_size": 1.1, "mean_absolute_difference_in_changes_between_members_as_percent_of_their_mean_size": 16.2}}}, {"quantity": "the adiabatic ionisation energy, in eV", "methods_and_checks": ["Single points in PySCF, in a triple-zeta basis with diffuse functions (quadruple zeta for CCSD(T)), on ωB97X-D3(BJ) structures, with a shared spin–orbit shift and, unless the value is vertical, zero-point energy. A member may never have been made. Each ion has the lowest form that any start reached. Other isomers weren't searched for, and may lie lower. The check that follows covers only the members that are marked as within it. On 23 measured adiabatic ionisation energies of transition metals' compounds (small oxides, carbonyls, Cp compounds and three monofluorides), ωB97M-V is off by a mean of 0.22 eV (2.9%), which passes the limit of 5% that was set beforehand, as do its trends."], "members": [{"member": "CoCl2", "ωB97M-V": 10.82, "PBE0-D3(BJ)": 10.39, "r²SCAN-D4": 9.96, "B2GP-PLYP-D3(BJ)": 10.62, "CCSD(T)": 10.61}, {"member": "CoCl(OH)", "ωB97M-V": 10.17, "PBE0-D3(BJ)": 9.8, "r²SCAN-D4": 9.45, "B2GP-PLYP-D3(BJ)": 10.03, "CCSD(T)": 10.0}, {"member": "Co(OH)2", "ωB97M-V": 9.49, "PBE0-D3(BJ)": 9.17, "r²SCAN-D4": 8.87, "B2GP-PLYP-D3(BJ)": 9.43, "CCSD(T)": 9.39}], "agreement": {"margin": 0.05, "all methods": {"on_each_member's_sign": {"agree": 3, "disagree": 0}, "on_each_pair's_order": {"agree": 3, "disagree": 0}}, "PBE0-D3(BJ) against ωB97M-V": {"on_each_member's_sign": {"agree": 3, "disagree": 0}, "on_each_pair's_order": {"agree": 3, "disagree": 0}, "mean_difference": -0.373, "mean_absolute_difference_as_percent_of_the_mean_size": 3.7, "mean_absolute_difference_in_changes_between_members_as_percent_of_their_mean_size": 8.3}, "r²SCAN-D4 against ωB97M-V": {"on_each_member's_sign": {"agree": 3, "disagree": 0}, "on_each_pair's_order": {"agree": 3, "disagree": 0}, "mean_difference": -0.733, "mean_absolute_difference_as_percent_of_the_mean_size": 7.2, "mean_absolute_difference_in_changes_between_members_as_percent_of_their_mean_size": 18.0}, "B2GP-PLYP-D3(BJ) against ωB97M-V": {"on_each_member's_sign": {"agree": 3, "disagree": 0}, "on_each_pair's_order": {"agree": 3, "disagree": 0}, "mean_difference": -0.133, "mean_absolute_difference_as_percent_of_the_mean_size": 1.3, "mean_absolute_difference_in_changes_between_members_as_percent_of_their_mean_size": 10.5}, "CCSD(T) against ωB97M-V": {"on_each_member's_sign": {"agree": 3, "disagree": 0}, "on_each_pair's_order": {"agree": 3, "disagree": 0}, "mean_difference": -0.16, "mean_absolute_difference_as_percent_of_the_mean_size": 1.6, "mean_absolute_difference_in_changes_between_members_as_percent_of_their_mean_size": 8.3}}}, {"quantity": "the adiabatic electron affinity, in eV", "methods_and_checks": ["Single points in PySCF, in a triple-zeta basis with diffuse functions (quadruple zeta for CCSD(T)), on ωB97X-D3(BJ) structures, with a shared spin–orbit shift and, unless the value is vertical, zero-point energy. A member may never have been made. Each ion has the lowest form that any start reached. Other isomers weren't searched for, and may lie lower. The check that follows covers only the members that are marked as within it. On 36 measured adiabatic electron affinities of transition metals' compounds (mostly oxides and carbonyls, with only two halides), ωB97M-V is off by a mean of 0.20 eV (9.8%), which passes the limit of 12% that was set beforehand, as do its trends."], "members": [{"member": "CoCl2", "note": "In the reference determinant of B2GP-PLYP-D3(BJ), CoCl2⁻ is a mixture of spins (⟨S²⟩ is 2.17, against 2.00 for a pure triplet), which makes B2GP-PLYP-D3(BJ) less sure.", "ωB97M-V": 2.53, "PBE0-D3(BJ)": 2.42, "r²SCAN-D4": 2.52, "B2GP-PLYP-D3(BJ)": 2.69, "CCSD(T)": 2.48}, {"member": "CoCl(OH)", "note": "In the reference determinant of CCSD(T), CoCl(OH)⁻ is a mixture of spins (⟨S²⟩ is 2.20, against 2.00 for a pure triplet), which makes CCSD(T) and B2GP-PLYP-D3(BJ) less sure.", "ωB97M-V": 1.87, "PBE0-D3(BJ)": 1.79, "r²SCAN-D4": 1.91, "B2GP-PLYP-D3(BJ)": 1.73, "CCSD(T)": 1.86}, {"member": "Co(OH)2", "note": "In the reference determinant of CCSD(T), Co(OH)2⁻ is a mixture of spins (⟨S²⟩ is 2.36, against 2.00 for a pure triplet), which makes CCSD(T) and B2GP-PLYP-D3(BJ) less sure.", "ωB97M-V": 1.29, "PBE0-D3(BJ)": 1.25, "r²SCAN-D4": 1.37, "B2GP-PLYP-D3(BJ)": 1.06, "CCSD(T)": 1.31}], "agreement": {"margin": 0.05, "all methods": {"on_each_member's_sign": {"agree": 3, "disagree": 0}, "on_each_pair's_order": {"agree": 3, "disagree": 0}}, "PBE0-D3(BJ) against ωB97M-V": {"on_each_member's_sign": {"agree": 3, "disagree": 0}, "on_each_pair's_order": {"agree": 3, "disagree": 0}, "mean_difference": -0.0767, "mean_absolute_difference_as_percent_of_the_mean_size": 4.0, "mean_absolute_difference_in_changes_between_members_as_percent_of_their_mean_size": 5.6}, "r²SCAN-D4 against ωB97M-V": {"on_each_member's_sign": {"agree": 3, "disagree": 0}, "on_each_pair's_order": {"agree": 3, "disagree": 0}, "mean_difference": 0.0367, "mean_absolute_difference_as_percent_of_the_mean_size": 2.3, "mean_absolute_difference_in_changes_between_members_as_percent_of_their_mean_size": 7.3}, "B2GP-PLYP-D3(BJ) against ωB97M-V": {"on_each_member's_sign": {"agree": 3, "disagree": 0}, "on_each_pair's_order": {"agree": 3, "disagree": 0}, "mean_difference": -0.07, "mean_absolute_difference_as_percent_of_the_mean_size": 9.3, "mean_absolute_difference_in_changes_between_members_as_percent_of_their_mean_size": 31.5}, "CCSD(T) against ωB97M-V": {"on_each_member's_sign": {"agree": 3, "disagree": 0}, "on_each_pair's_order": {"agree": 3, "disagree": 0}, "mean_difference": -0.0133, "mean_absolute_difference_as_percent_of_the_mean_size": 1.4, "mean_absolute_difference_in_changes_between_members_as_percent_of_their_mean_size": 5.6}}}, {"quantity": "the peak of the total cross section for ionisation by electrons, in Å²", "methods_and_checks": ["The binary-encounter-Bethe (BEB) model, on PySCF's Hartree–Fock orbitals with its threshold moved to DFT's ionisation energy, or on G₀W₀'s levels from ωB97X-D3(BJ). Both have core potentials beyond Ne. On 1 measured peak cross section of a transition metal's compound, BEB on Hartree–Fock's levels is off by 0.30 Å² (2.0%), but that is too few to judge."], "members": [{"member": "CoCl2", "BEB on Hartree–Fock's levels": 8.89, "BEB on G₀W₀'s levels": 9.72}, {"member": "CoCl(OH)", "BEB on Hartree–Fock's levels": 7.65, "BEB on G₀W₀'s levels": 8.58}, {"member": "Co(OH)2", "note": "Hartree–Fock settled in another electronic state than DFT's, so the sum on its levels is rougher than usual.", "BEB on Hartree–Fock's levels": 6.71, "BEB on G₀W₀'s levels": 7.87}], "agreement": {"BEB on G₀W₀'s levels against BEB on Hartree–Fock's levels": {"on_each_member's_sign": {"agree": 3, "disagree": 0}, "on_each_pair's_order": {"agree": 3, "disagree": 0}, "mean_difference": 0.973, "mean_absolute_difference_as_percent_of_the_mean_size": 12.6, "mean_absolute_difference_in_changes_between_members_as_percent_of_their_mean_size": 15.1}}}, {"quantity": "the mean static electronic polarisability, in Å³", "methods_and_checks": ["ωB97M-V without its VV10 term, in PySCF, with all electrons in x2c-TZVPPall and diffuse functions. The polarisability is the electronic part alone, from the dipole in small static fields. The check that follows covers only the members that are marked as within it. On 16 measured polarisabilities (of hydrides, halides, three metallocenes and OsO4), ωB97M-V is off by a mean of 0.31 Å³ (3.6%), which passes the limit of 6% that was set beforehand, as do its trends."], "members": [{"member": "CoCl2", "ωB97M-V": 8.24}, {"member": "CoCl(OH)", "ωB97M-V": 6.82}, {"member": "Co(OH)2", "ωB97M-V": 5.4}]}]}